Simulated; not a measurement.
{"material": "amorphous Mg₀.₇In₀.₃O₁.₁₅ on Ge", "family": "amorphous insulators on silicon, germanium and other cubic channels", "design": {"channel": "Ge", "host": "Mg", "guest": "In", "share": 0.3, "nitrogen": 0}, "what": "band alignment of amorphous Mg₀.₇In₀.₃O₁.₁₅ and Ge(001), as the mean of 10 stacks", "method": "A stack is periodic, with two abrupt interfaces on Ge(001), and has no native oxide, interlayer, hydrogen or fixed charge. The insulator has just enough extra anions to take the electrons of the faces' cut bonds. The insulator was melted and quenched between the faces by the learned potential PET-MAD, with every mass set to 25 u, under restraints that keep the channel whole, its back bonds free of anions, the anions apart and the film unpolarised. Then r²SCAN relaxed it for up to about eight steps at one k-point, with the channel's inner planes held, and lined up the two sides by the potentials at their atoms. The insulator's edges are medians over 6 cells of the glass alone, which PET-MAD quenched and r²SCAN relaxed. They are from PBE0 with 1/ε∞ of exact exchange, in one snapshot of PET-MAD's zero-point and 300 K vibrations. The channel's edges are HSE06's at r²SCAN's lattice, with the valence edge raised as spin–orbit coupling raises r²SCAN's. The code is our DFT code, but for the channel's lattice and spin–orbit shift and the glass's ε∞, which are VASP's. The optical permittivity is from r²SCAN in VASP.", "check_against_measurements": {"summary": "This method failed its check, against internal photoemission from one group on 12 channels and photoemission from seven groups on silicon. Between channels, a change in the insulator's conduction edge over the channel's valence edge was 0.68 eV off (root mean square), where 0.5 was allowed and predicting no change gives 0.70. A change of insulator was 0.69 eV off for electrons, against 0.64, and 0.87 for holes, against 0.92. Without silica, both were about twice as far off as predicting no change. Against internal photoemission, the conduction edges of insulators other than silica lay 0.5 eV too low on silicon, on average, and 0.5 eV too high on germanium. Barriers for holes were 0.7 eV too high on average, and Al₂O₃'s and HfO₂'s on silicon 0.9 to 2.3 eV too high. Nine of the alloy channels weren't compared, SiGe among them. The channel's gap, which the barrier for electrons subtracts, is unchecked, as are the density, the permittivity and the bonds.", "properties": {}}, "caveats": ["The potential feels no long-range field, and it sets where the ions near the interface end up, and so the interface's dipole. Melting eight pairs again in r²SCAN moved their mean barriers by up to 0.7 eV, and the standard errors leave that out.", "A stack has a gap if r²SCAN gives it over 0.3 eV at its one k-point. The others are averaged in, and the mean is unsound if they are the majority.", "By our own rule, a cell is partly crystallised if its cations' strongest Bragg peak is over half a perfect crystal's. Glassy ones have 0.15 to 0.4 of it, and some lie between.", "The hybrid's gaps of these glasses can miss those of real films by about 2 eV either way. Silica's is 9.9 eV against a measured 8.9 (Afanas'ev and Stesmans, 2000)."], "percent_of_stacks_with_a_gap": 80.0, "channel_gap_ev": 0.618, "values": {"electron_barrier_ev": 0.277, "hole_barrier_ev": 3.152, "insulator_gap_ev": 4.047, "density_g_cm3": 4.306, "optical_permittivity": 3.421}, "standard_errors_of_sampling": {"electron_barrier_ev": 0.085, "hole_barrier_ev": 0.094, "insulator_gap_ev": 0.042, "density_g_cm3": 0.026, "optical_permittivity": 0.016}, "standard_deviation_between_stacks_ev": 0.263, "with_the_glass_edges_from": {"r2scan": {"electron_barrier_ev": -0.291, "hole_barrier_ev": 1.827}, "hse06": {"electron_barrier_ev": -0.092, "hole_barrier_ev": 2.616}, "dielectric_dependent_pbe0_at_rest": {"electron_barrier_ev": 0.343, "hole_barrier_ev": 3.29}}, "partly_crystallised_but_counted_with_the_rest": {"stacks": "0 of 10", "cells_of_the_glass": "0 of 6"}, "definitions": "The barrier for holes is the channel's valence edge less the insulator's, and that for electrons is the insulator's conduction edge less the channel's. By our own rule, the glass's valence edge passes over one filled level for every 20 anions, which in oxides usually puts it 0.2 to 0.7 eV under the highest, and with nitrogen can put it further. Its conduction edge passes over up to as many empty levels that are spread over fewer than ten atoms.", "run_times": ["r²SCAN and HSE06 on the channel's crystal in our DFT code (8 atoms): 44 s on 16 vCPUs (Intel Xeon).", "melt, quench and vibrations of the glass with PET-MAD, 6 runs (129 atoms): 2,327 to 3,607 s each on 4 vCPUs (AMD EPYC).", "r²SCAN relaxation of the glass in our DFT code, 6 runs (129 atoms): 152 to 751 s each on 16 vCPUs (Intel Xeon).", "levels of the glass in our DFT code, once with HSE06 and twice with dielectric-dependent PBE0, 6 runs (129 atoms): 602 to 876 s each on 16 vCPUs (Intel Xeon).", "melt and quench of the insulator on the channel with PET-MAD, 10 runs (261 atoms): 727 to 1,383 s each on 16 vCPUs (AMD EPYC, Intel Xeon).", "r²SCAN relaxation of the stack in our DFT code, 10 runs (261 atoms): 333 to 827 s each on 16 vCPUs (Intel Xeon)."]}